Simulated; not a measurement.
{"formula": "(H5O2)2(SeO4)", "space_group": "P-42_1c", "property": "refractive index and optical absorption", "method": {"name": "r²SCAN+rVV10 by independent particles, moved to HSE06's gap, without excitons, local fields, phonons or spin–orbit coupling", "program": "dft", "known_error": "In our tests on three crystals of molecules or rare-gas atoms the refractive index was 6 to 9% too high, partly because their relaxed cells are denser than the measured ones."}, "notes": ["The onsets rest on HSE06's gap, which is too narrow in such crystals, and leave out excitons, which lower a real edge and so take back much of that error, or reverse it. In our two tests, that gap lay 0.3 and 0.4 eV above the measured edge of absorption.", "The remaining notes are on the crystal's structure and ground state.", "In a crystal of molecules, the gap in r²SCAN+rVV10 was typically 35 to 45% narrower than by G₀W₀ in our tests."], "values": {"refractive_index_at_long_wavelengths": 1.51, "electronic_permittivity": 2.29, "refractive_index_at_589_nm": 1.52, "refractive_index_at_589_nm_by_polarisation": {"across c": 1.54, "along c": 1.49}, "birefringence_at_long_wavelengths": 0.052, "birefringence_at_589_nm": 0.053, "abbe_number": 66, "onset_of_direct_absorption_at_1_per_μm_eV": 7.41, "onset_above_band_gap_eV": 0.91, "onset_of_direct_absorption_at_10_per_μm_eV": 7.66, "direct_absorption_at_589_nm_per_μm": 0, "efficiency_of_an_ideal_solar_cell_0.5_μm_thick_by_direct_absorption_percent": 0.0}, "structure": {"cell": {"a": 7.602, "c": 6.163}, "sites": [["H", "4d", 0, 0.5, 0.0723], ["H", "8e", 0.004, 0.2732, 0.6697], ["H", "8e", 0.1485, 0.683, 0.1012], ["Se", "2a", 0, 0, 0], ["O", "8e", 0.0556, 0.6481, 0.5642], ["O", "8e", 0.103, 0.1475, 0.8512]], "relaxed_in": "r²SCAN+rVV10", "starting_structure": "a calculated one from the Open Quantum Materials Database"}, "ground_state": {"method": "r²SCAN+rVV10", "program": "dft", "energy_above_hull_meV_per_atom": 1, "magnetic_order": "none"}, "notes_on_the_results": {"notes": ["Every transition is moved up by 1.41 eV, which makes the least direct gap 6.51 eV, as in HSE06. That is also its band gap, to within 0.02 eV.", "The transition across r²SCAN+rVV10's least direct gap, at Γ, is weak: its Kane energy 2|p|²/m is 0.05 eV, as a mean over polarisations (0.08 across c and 0.00 along c). That is summed over the 3 transitions within about 0.03 eV of the lowest. The first transition at that point whose mean Kane energy is 1 eV or more lies 0.98 eV higher.", "Direct absorption that is under 1 per μm, but can still matter in a thick piece, begins at the least direct gap of 6.51 eV.", "The polarisations' onsets lie close together: their spread, from where one reaches 1 per μm to where all do, is 0.02 eV.", "Up to 14 eV, the mean ε₂, smoothed by 0.1 eV, has peaks of 2.8 at 8.5 eV, 2.0 at 9.8 eV, 2.4 at 10.6 eV and 1.9 at 12.2 eV."]}, "run_times": {"this_property": ["HSE06 single point with band energies (38 atoms, 3×3×3 k-mesh, bands at 7 k-points): 29 s on 16 vCPUs (AMD EPYC).", "r²SCAN+rVV10 single point with independent-particle optics (38 atoms, 48 k-points, 12-point k-mesh for the optics, 163 bands, k·p interpolation between the k-points): 74 s on 4 vCPUs (AMD EPYC).", "r²SCAN+rVV10 single point with independent-particle optics (38 atoms, 48 k-points, 1 k-point for the optics, 61 empty bands): 37 s on 4 vCPUs (AMD EPYC).", "Together these used 15 vCPU-minutes."]}}